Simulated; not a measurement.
{"formula": "CaGeO3", "space_group": "Pnma", "property": "the elastic constants, and the bulk, shear and Young's moduli", "method": {"name": "small strains, starting from the crystal as relaxed in PBE+D3", "program": "our DFT code", "run_in": "PBE+D3", "as_run": ["Our DFT code strained the relaxed crystal, in PBE+D3."], "in_general": "The cell is strained slightly along each independent direction, its atoms are relaxed, and the elastic constants are read from the stresses, in the ground state's own method and magnetic order. The moduli are Hill's means for a dense polycrystal at 0 K. They say how a perfect crystal gives at first, and nothing of when it yields or breaks. Our DFT code, VASP or ABINIT gives the forces and stresses, and our own scripts fit the constants to them. Outside our DFT code they also relax the atoms, and they correct VASP's stress for its cutoff."}, "notes": ["Our DFT code strained the relaxed crystal, in PBE+D3."], "values": {"bulk_modulus_in_GPa": 175, "shear_modulus_in_GPa": 104, "Young's_modulus_in_GPa": 261}, "structure": {"cell": {"a": 5.332, "b": 7.493, "c": 5.286}, "sites": [["Ca", "4c", 0.0408, 0.25, 0.4915], ["Ge", "4a", 0, 0, 0], ["O", "4c", 0.4848, 0.25, 0.5747], ["O", "8d", 0.211, 0.5388, 0.7097]], "relaxed_in": "PBE+D3", "starting_structure": "a calculated one from the Materials Project"}, "notes_on_the_results": {"notes": ["Elastic constants in GPa (atoms relaxed under strains of about 1%, x along a and y in the plane of a and b): C₁₁ = 299, C₁₂ = 110, C₁₃ = 104, C₂₂ = 301, C₂₃ = 123, C₃₃ = 304, C₄₄ = 115, C₅₅ = 89.4, C₆₆ = 134.", "A polycrystal, by Hill's mean: bulk modulus 175 GPa, shear modulus 104 GPa, Young's modulus 261 GPa, Poisson's ratio 0.25."]}, "run_times": {"this_calculation": ["Our DFT code, PBE+D3 relaxation in a fixed cell for the elastic constants, 7 runs (20 atoms, 96 k-points): from 7 s to 14 s (both of those: 4 steps) on 16 vCPUs, summing to 66 s."]}}